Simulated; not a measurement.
{"formula": "MgCuAu14", "space_group": "P4/mmm", "property": "Bader charges", "method": {"name": "r²SCAN, with Bader's analysis of the density", "program": "our DFT code", "known_error": "In our tests on over 100 crystals, our DFT code's and VASP's mean charges of an element differed by 0.01 e in the median, and by about 0.3 e at most, in perchlorates, where our DFT code's match a calculation with all the electrons."}, "notes": ["Sites are numbered by element in the order of the structure's list, and are given only where an element's atoms differ by 0.05 e or more.", "A Bader charge is not an oxidation state: in a salt it's usually smaller, and in an alloy it also counts how the atoms share the space.", "Our own script averages the atoms' charges, and gives any maximum of the density on a bond between two like atoms of a non-metal or metalloid to those atoms.", "Electrons between the atoms, as in an electride, count as an atom's unless the density has a maximum there.", "The values leave out spin–orbit coupling."], "structure": {"cell": {"a": 5.765, "c": 8.243}, "sites": [["Mg", "1a", 0, 0, 0], ["Cu", "1c", 0.5, 0.5, 0], ["Au", "1b", 0, 0, 0.5], ["Au", "1d", 0.5, 0.5, 0.5], ["Au", "2e", 0, 0.5, 0.5], ["Au", "2f", 0, 0.5, 0], ["Au", "8r", 0.2513, 0.2513, 0.2422]], "relaxed_in": "r²SCAN", "starting_structure": "a calculated one from the Alexandria database"}, "values": {"mean_charges_e": {"Mg": 1.65, "Cu": 0.44, "Au": -0.15}, "charges_of_unlike_sites_e": {"Au1": -0.02, "Au2": -0.04, "Au3": -0.02, "Au4": -0.29, "Au5": -0.18}, "mean_basin_volumes_Å3": {"Mg": 5.5, "Cu": 11.7, "Au": 18.3}}, "ground_state": {"method": "r²SCAN", "program": "our DFT code", "energy_above_hull_meV_per_atom": 10, "magnetic_order": "none"}, "run_times": {"this_property": ["Our DFT code, r²SCAN single point with Bader charges (16 atoms, 768 k-points): 31 s on 16 vCPUs (AMD EPYC)."]}}